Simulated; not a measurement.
{"formula": "Sr3(BO3)P", "space_group": "P6_3/mmc", "property": "point defect", "of": {"defect": "O vacancy"}, "method": {"name": "r²SCAN supercell at one k-point, searched from several starting structures in PBEsol, corrected for its size, and set against HSE06's band edges", "program": "VASP 6.6.1, with our DFT code for the band edges and the permittivity, and pydefect 0.10.1 for the correction", "known_error": "Seven anion vacancies' levels were 0.6 eV from measured ones on average; formation energies were 0.5 eV off for Schottky and Frenkel pairs, nearly all in halides, and a like calculation of neutral oxygen vacancies was 0.8 eV off."}, "notes": ["Charges from +2 to −2 were calculated, in a supercell of 64 atoms whose images lie 10.5 Å apart. There, at one mean-value k-point, away from Γ, VASP relaxed eight defect structures with PBEsol, and then, with r²SCAN, the best at each charge that the defect held. A relaxation stops, often at its first step in the second functional, once it is predicted to gain under 4 meV more in the first or 8 meV in the second, and that gain is counted. One that runs out of steps may have up to 50 meV left. The size correction (after Kumagai and Oba) uses a static permittivity of 10.5 to 12.6 by axis.", "Aligned by the mean electrostatic potential, HSE06's valence-band top lies 0.37 eV below r²SCAN's, and its conduction-band bottom 0.03 eV below r²SCAN's, whose gap is 2.57 eV with the supercell's settings. Unless it is said below, a deep level stays put while those edges move, so its depth changes by that edge's shift.", "The remaining notes are on the crystal's structure and ground state.", "The gap in r²SCAN is typically 20 to 30% too narrow, by our tests."], "caution": "Some of these results are doubtful; see the notes after them.", "values": {"host_band_gap_eV": 2.91, "stable_charges": [2, 1, 0], "transition_levels": [{"charges": "+2/+1", "above_valence_band_eV": 0.5, "below_conduction_band_eV": 2.41}, {"charges": "+1/0", "above_valence_band_eV": 1.09, "below_conduction_band_eV": 1.82}], "formation_energy_with_fermi_level_at_valence_band_top_eV": {"+2": -0.3, "+1": 0.2, "0": 1.29, "-1": 4.34, "-2": 7.73}, "formation_energy_with_fermi_level_in_mid_gap_eV": 1.29, "growth_for_these_energies": {"favours_the_defect": "most", "chemical_potentials_from_elements_at_0_K_eV": {"O": -5.25}, "in_equilibrium_with": ["solid SrB₆ from the Materials Project", "solid Sr₄P₂O from the Materials Project", "solid SrO from the Materials Project"]}, "opposite_growth": {"chemical_potentials_from_elements_at_0_K_eV": {"O": -4.26}, "in_equilibrium_with": ["solid Sr₃(BO₃)₂ from the Materials Project", "solid Sr₃(PO₄)₂ from the Materials Project"], "adds_to_formation_energy_eV": 1.0}, "unpaired_electrons": {"+2": 0, "+1": 1, "0": 0}, "capture_of_a_carrier": {"charge_before": 1, "captures": "electron", "zero_phonon_line_eV": 1.82, "relaxation_energy_eV": 0.9, "mean_phonon_energy_meV": 75, "huang_rhys_factor": 12.0, "classical_barrier_to_nonradiative_capture_eV": 0.23, "emission_peak_if_radiative_eV": 0.92, "emission_width_at_300_K_eV": 0.65}}, "structure": {"cell": {"a": 5.262, "c": 12.742}, "sites": [["Sr", "2b", 0, 0, 0.25], ["Sr", "4f", "1/3", "2/3", 0.6009], ["B", "2c", "1/3", "2/3", 0.25], ["P", "2a", 0, 0, 0], ["O", "6h", 0.4845, 0.969, 0.25]], "relaxed_in": "r²SCAN", "starting_structure": "a measured one from the Crystallography Open Database"}, "ground_state": {"method": "r²SCAN", "program": "our DFT code", "energy_above_hull_meV_per_atom": 0, "magnetic_order": "none"}, "notes_on_the_results": {"notes": ["No negative state was found to be stable in the gap (though the crossing (0/−1) lies only 0.14 eV inside the conduction band).", "At a charge of +2, its nearest B (at first 1.38 Å away) moves about 0.45 Å outwards. At a charge of +1, with one unpaired electron and 78% of the atoms' spin on one B and two O, its nearest B (at first 1.38 Å away) moves about 0.1 Å outwards. At a charge of 0, its nearest B (at first 1.38 Å away) moves about 0.1 Å inwards.", "At a charge of +1 the defect can capture an electron from the conduction-band bottom, which frees 1.82 eV. The atoms then move, by 2.6 amu^½ Å in mass-weighted distance, and give 0.90 eV to phonons, so the emission peaks at 0.92 eV. Of that relaxation, 0.25 eV is the correction for the cell's size, mostly for the ions' polarisation beyond it. The motion and its forces are only those within the cell. By the forces that set off that motion, the phonons' mean energy is 75 meV, and so the Huang–Rhys factor is 12. That makes the band 0.61 eV wide at half its height in the cold, and 0.65 eV at 300 K. The two states' parabolas cross 0.23 eV up, which is the classical barrier to capture without light. Any error in HSE06's gap passes into these energies. Stiff modes rule the phonons' mean energy, so the Huang–Rhys factor is a lower bound. In our tests in GaN, this method's emission peaks were 0.15 to 0.9 eV too low.", "O₂ is taken as no richer than at 1000 K and 1 bar, and all else is at 0 K. With the Fermi level less than 0.15 eV above the valence-band top its energy is below zero, so it would form until it had pushed the Fermi level back.", "At a charge of −2, where it isn't stable, the last carriers may be the band's own, which only so small a cell holds near the defect. HSE06 often makes so wide a gap too narrow, by a few tenths of an eV or, in the widest, by over 2 eV, so levels may lie further from one edge or both than is given, and one just inside the true gap may be missed. The edges' error also passes into the formation energies of charged states, and of those with a shallow or localised carrier."]}, "run_times": {"this_property": ["Our DFT code, r²SCAN single point (16 atoms, 50 k-points): 11 s on 4 vCPUs (AMD EPYC).", "Our DFT code, HSE06 single point with band energies (16 atoms, 50 k-points, bands at 2 k-points): 55 s on 16 vCPUs (AMD EPYC).", "Our DFT code, r²SCAN single point with band energies (16 atoms, 108 k-points, bands at 4 k-points): 12 s on 4 vCPUs (AMD EPYC).", "Our DFT code, r²SCAN DFPT Γ-point phonons, permittivity and Born charges with their ground state (16 atoms, 75 k-points, further k-points of its own for the field's response): 39 s on 16 vCPUs (AMD EPYC).", "pydefect, finite-size charge corrections, 12 runs: 2 to 3 s each on 4 vCPUs, summing to 25 s.", "Its runs, timed or not, include those on the perfect crystal, and any on an element, but not those behind its hull of competing phases."]}}